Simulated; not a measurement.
{"formula": "HfTiO4", "space_group": "P2_12_12", "property": "Seebeck coefficient against doping and temperature", "of": {"carriers": "holes"}, "method": {"name": "Boltzmann equation at a constant relaxation time, on r²SCAN's bands with spin–orbit coupling", "program": "The DFT code and BoltzTraP2 26.3.1", "known_error": "In our only tests with gaps over 1 eV in r²SCAN, on three oxides and TiCoSb, whose gaps reach 2.2 eV, it fell short of all 14 measured coefficients, typically by a third."}, "notes": ["BoltzTraP2 interpolated the bands from 160 k-points that symmetry leaves distinct, and misses further points near the edges by about 1 meV.", "Each mass is that of one parabolic band with as many holes and the same conductivity or Seebeck coefficient.", "The values without an axis are for grains of all orientations side by side.", "While one sign of carrier conducts, the coefficient depends on how the relaxation time changes with energy, and not on its length. The second set of values has scattering in proportion to the density of states, which in doped crystals missed measurements by more, nearly always falling short, and sometimes had the wrong sign.", "Doping only moves the Fermi level in the static crystal's bands, which is crude at 10²¹ per cm³. Phonon drag and polarons are left out, and whether the crystal can be so doped or so heated isn't calculated.", "The remaining notes are on the crystal's structure and ground state.", "In a wide-gap oxide of Ti, V, Nb, Ta, Mo or W, the gap in r²SCAN is typically 0 to 15% below the measured edge of absorption, by our tests."], "caution": "Some of these results are doubtful; see the notes after them.", "structure": {"cell": {"a": 4.707, "b": 5.083, "c": 5.635}, "sites": [["Hf", "2a", 0, 0, 0.0805], ["Ti", "2b", 0, 0.5, 0.4276], ["O", "4c", 0.2192, 0.3393, 0.147], ["O", "4c", 0.2358, 0.8246, 0.3748]], "relaxed_in": "r²SCAN", "starting_structure": "a calculated one from the Materials Project"}, "values": {"net_doping_per_cm3": [1e+18, 1e+19, 1e+20, 1e+21], "seebeck_coefficient_microvolt_per_K": {"300 K": [678, 482, 296, 149], "600 K": [816, 618, 421, 235], "900 K": [872, 674, 476, 282]}, "seebeck_coefficient_with_scattering_by_density_of_states_microvolt_per_K": {"300 K": [549, 353, 170, 56], "600 K": [696, 498, 304, 134], "900 K": [782, 584, 387, 203]}, "seebeck_coefficient_by_axis_microvolt_per_K": {"a": {"300 K": [680, 484, 303, 169], "600 K": [828, 630, 433, 245], "900 K": [874, 676, 478, 282]}, "b": {"300 K": [674, 476, 284, 116], "600 K": [788, 589, 392, 207], "900 K": [860, 662, 464, 273]}, "c": {"300 K": [680, 482, 294, 142], "600 K": [814, 616, 420, 235], "900 K": [879, 681, 483, 290]}}, "conductivity_over_relaxation_time_1e18_per_ohm_m_s": {"300 K": [0.0095, 0.095, 0.91, 8.1], "600 K": [0.007, 0.07, 0.69, 6.5], "900 K": [0.0056, 0.056, 0.56, 5.4]}, "conductivity_over_relaxation_time_by_axis_1e18_per_ohm_m_s": {"a": {"300 K": [0.014, 0.14, 1.3, 12], "600 K": [0.011, 0.11, 1.1, 11], "900 K": [0.0093, 0.093, 0.93, 9.0]}, "b": {"300 K": [0.0076, 0.076, 0.74, 6.1], "600 K": [0.0047, 0.047, 0.46, 4.0], "900 K": [0.0034, 0.034, 0.34, 3.1]}, "c": {"300 K": [0.0071, 0.071, 0.69, 5.9], "600 K": [0.0051, 0.051, 0.51, 4.7], "900 K": [0.0041, 0.041, 0.41, 4.0]}}, "fermi_level_below_the_valence_band_top_eV": {"300 K": [-0.13, -0.07, 0.0, 0.08], "600 K": [-0.34, -0.22, -0.1, 0.03], "900 K": [-0.58, -0.4, -0.23, -0.04]}, "conductivity_mass_in_electron_masses": {"300 K": [3.0, 3.0, 3.1, 3.5], "600 K": [4.0, 4.0, 4.1, 4.3], "900 K": [5.0, 5.0, 5.1, 5.3]}, "seebeck_mass_in_electron_masses": {"300 K": [4.2, 4.2, 4.6, 6.1], "600 K": [6.1, 6.1, 6.1, 6.5], "900 K": [6.3, 6.3, 6.3, 6.3]}, "highest_power_factor_over_relaxation_time_1e10_W_per_m_K2_s": {"300 K": 18, "600 K": 36, "900 K": 43}, "doping_at_that_power_factor_per_cm3": {"300 K": 1e+21, "600 K": 1e+21, "900 K": 1e+21}, "seebeck_coefficient_at_that_power_factor_microvolt_per_K": {"300 K": 149, "600 K": 235, "900 K": 282}, "gap_of_these_bands_eV": 3.1}, "ground_state": {"method": "r²SCAN", "program": "dft", "energy_above_hull_meV_per_atom": 44, "magnetic_order": "none"}, "notes_on_the_results": {"notes": ["The bands have a gap of 3.10 eV, against a gap of 3.10 eV without spin–orbit coupling.", "Within 0.3 eV of their top, the valence bands have maxima at Γ (one valley), at Γ (one valley, 0.05 eV lower), at a point near k = (0.19, 0.5, 0) (2 valleys, 0.19 eV lower), at a point near k = (0.5, 0, 0.14) (one valley, in one spin–orbit branch, 0.21 eV lower) and further off at other points. Here k is in the reciprocal axes of the conventional cell. Valleys with a barrier of under 15 meV between them count as one. Where the coupling parts the spins, a valley that is named for a point may lie beside it.", "The highest power factor is sought among the dopings of 10¹⁷ to 10²¹ per cm³ that give the coefficient the carriers' own sign, and leave the Fermi level within 0.5 eV of the gap. At 300, 600 and 900 K it is still rising at one of those limits.", "The remaining notes are on the crystal's structure and ground state.", "Another structure of this formula, one from the Materials Project in space group P1, lies 15 meV per atom below the crystal."]}, "run_times": {"this_property": ["r²SCAN+SOC single point with band energies, 3 runs (12 atoms, 72 k-points): from 12 s (bands at 17 k-points) to 23 s (bands at 104 k-points) on 16 vCPUs (AMD EPYC), summing to 53 s.", "BoltzTraP2, band interpolation and Boltzmann transport (12 atoms, 28 bands, 160 irreducible k-points): 13 s on 4 vCPUs (AMD EPYC).", "BoltzTraP2, band interpolation and search for valleys (12 atoms, 28 bands, 160 irreducible k-points): 5 s on 4 vCPUs (AMD EPYC).", "Together these used 15 vCPU-minutes."]}}